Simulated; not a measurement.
{"defect": "a vacancy of O", "passivant": "2 La in place of 2 Hf beside it", "place": "2.7 Å into the amorphous HfO₂ from interface 1, amorphous HfO₂ under amorphous SiO₂", "stack": "amorphous HfO₂ on amorphous SiO₂", "series": ["the passivants of one O vacancy (at O80, a vacancy of O) in a stack of amorphous HfO₂ on amorphous SiO₂, by the passivant", "2 La in place of 2 Hf beside it at the O vacancy of amorphous HfO₂ in a stack of amorphous HfO₂ on amorphous SiO₂, by its depth at interface 1, amorphous HfO₂ under amorphous SiO₂"], "model": "The clean cell has 225 atoms and is 11.0 × 11.0 Å in the plane. It repeats 12 Å of amorphous HfO₂ and 12 Å of amorphous SiO₂, with no vacuum. The periodic stack has 12 Å of amorphous HfO₂ and 12 Å of amorphous SiO₂, with two abrupt interfaces and no hydrogen. Both glasses were melted and quenched together, with walls to keep their cations from mixing, on the learned potential NEP89, and then annealed on the learned potential PET-MAD, while a restraint kept the layers from polarising along the normal. This one was chosen from 12 that r²SCAN relaxed, by their energies, gaps, built-in fields and odd coordinations. r²SCAN aged it by keeping whichever of 441 local disturbances lowered it, and relaxed its atoms and its period at a fixed area. It is one model of many possible local structures.", "method": "Plane-wave PAW DFT in our DFT code, with waves that fade out about a cutoff of 510 eV and end at 561, the one k-point (¼, ¼, ¼) and 0.01 eV of Gaussian smearing. The meta-GGA r²SCAN and the screened hybrid HSE06 each relaxed all the atoms, at a fixed lattice. The learned potential PET-MAD, which knows no charge, relaxed 64 starts of the bare defect and 54 with the passivant, and proposed their forms. Rough neutral single points, and then the relaxed states' orbitals, suggested which charges could be stable with the Fermi level between about -0.2 and 5.8 eV on HSE06's scale below. No charge past ±4 was tried, nor past ±2 in a cell that differs from the clean one only by an O atom or an added H. r²SCAN relaxed the likeliest forms, and any that were built by rule, with the charge +2, +1, 0 or −1 when bare and +2, +1, 0, −1, −2, −3 or −4 with the passivant. In each charge that the bare defect or the passivated one held, it also relaxed any new form among the lowest two that another learned potential found from those forms and 32 or more distortions. For the bare and the passivated defect that search had two rounds, whose starts and forms are counted together, repeats included. The second had more and other distortions, and handed up to twice as many forms to r²SCAN. HSE06 relaxed the lowest of them, and further starts. Each charge's lowest state was then solved again with a free spin and a search for lower electronic states. A charge counts only if it stays at the defect, and its periodic images are removed by this study's own solution of Komsa and Pasquarello's model for layered dielectrics. The single points are only of the charges that HSE06 holds. So small a cell can't show a shallow level. A layer's band edges are calculated apart, in the same functional on a k-mesh, and lined up by the potential at its inner atoms. They are the bulk material's, and lack a thin layer's confinement, though a monolayer's are those of the lone sheet. A crystal's have r²SCAN's shift from spin–orbit coupling, which nothing else has, and a glass's lie in the tails of its bands. No energy has vibrations or temperature.", "known_errors": "Against 10 measured activation energies of H₂'s reaction with dangling bonds and of the H's loss, with zero-point terms, HSE06 was 0.35 eV off on average (16% of their size). That missed our marks, but beat predicting no change between like cases. The others' mean misses were: HISS 0.36 eV (17%), r²SCAN 0.39 eV (18%). At the Si and Ge of a channel, its barriers counted from H₂ in the gas were on average 0.33 eV too low (21%), and its energies to free an H atom 0.48 eV too high (18%). Some of the measured barriers count from H₂ dissolved in the oxide, which could move that first error by 0.1 eV (6%) either way. Those are all in Si, SiGe, SiC or SiO₂, and no other material's, passivant's or step's energy was checked. r²SCAN's anharmonic X–H stretches were on average 2.6% from 12 measured ones, some of them on free surfaces. That failed our check, as it did no better between like cases than predicting no change. Against 10 measured levels of dangling bonds at Si and SiC under SiO₂, HSE06 was 0.58 eV off on average (28% of the gap). That failed our check, as it did no better between like cases than predicting no change. On Si its +1/0 levels were on average 0.31 eV too low (28%), and its 0/−1 levels 0.13 eV too high (12%). On SiC those of a C adatom over a second-layer C, which may not be the measured centre, were 2.01 eV too high (62%). Against 46 measured levels of main-group defects in bulk crystals, placed in the middle of such stacks' channels, HSE06 gave a value for 43, and was 0.13 eV off on average (7% of the gap). That missed our marks, but beat predicting no change between like cases. Against 24 measured levels of transition metals placed likewise, HSE06 was 0.18 eV off on average (13% of the gap). That passed our check. Against 9 measured levels in insulators, which are less surely assigned, HSE06 gave a value for 7, and was 0.54 eV off on average (8% of the insulator's calculated gap), mostly too low. That missed our marks, but beat predicting no change between like cases. Against 36 measured valence offsets at insulators, HSE06 was 0.73 eV off on average (36% of their size), mostly too low. That missed our marks, but beat predicting no change between like cases. HSE06's isotropic hyperfine couplings were a median of 22% from 9 measured ones. That missed our marks, but beat predicting no change between like cases. This stack's HSE06 barrier for holes from amorphous HfO₂ into amorphous SiO₂, as a mean over its interfaces, is 0.37 eV (36%) under the median of 2 laboratories' measurements. A 4×4 k-mesh moved r²SCAN's formation energies of seven defects by up to 0.03 eV (about 1%) in a stack on Si that is 12 Å wide, and a Si vacancy's by 0.18 eV (about 5%) in one of 11 Å. The search for forms had one round unless the method says two, and it can miss a lower one, above all in a glass. After one round, a harder search put some charge over 0.1 eV lower in r²SCAN in 18 of 70 random defects, by 0.55 eV on average (19% of those formation energies) and up to 1.3. After two, a third round did so in 8 of 50 others, by 0.47 eV on average (23% of those formation energies) and up to 1.0. A state with fewer than two unpaired electrons had our DFT code's light search for lower electronic states, and its standard one lowered none of 180 such states. In 139 defects, VASP's r²SCAN levels on the same structures differed by 0.02 eV on average (0.8% of the first layer's HSE06 gap). In 73 cases drawn at random, a wider search from another seed found a passivated form over 0.1 eV lower in r²SCAN for 21, by up to 3.44 eV (74% of its binding energy). In 69 cases, VASP's r²SCAN binding energy on the same structures differed by 0.03 eV on average (0.5%).", "notes": ["Bare: In HSE06's charge +2 the stack has rebonded well beyond the defect, and an atom over 5 Å away has moved by over 1 Å. Its energy and levels include that rearrangement.", "Bare: No vacancy was annealed. An ionic glass can close up around an ionised one, so charge +2 may reach lower forms, which would raise its levels. In two bulk cells of amorphous IGZO, anneals gained 0.5 to 0.9 eV, though much of that may have been the glass's own ageing.", "Bare: A level within about 1 eV of an edge of amorphous HfO₂ may be that of a carrier which the glass traps by itself, beside the defect.", "With the passivant: In HSE06 these atoms have left their sites in the clean stack, by up to 2.2 Å: in charge +2, +1 and −1, O72 and O179; in charge 0 and −2, O72. The energies and levels of such a charge include that rearrangement.", "With the passivant: In HSE06's charge +2 the stack's own anions have bonded to each other (O78–O97), which takes two holes. A level that makes such a bond may be the stack's own, and the search reaches it beside only some defects.", "With the passivant: A level within about 1 eV of an edge of amorphous HfO₂ may be that of a carrier which the glass traps by itself, beside the defect.", "Bare: In HSE06's charge +2 and +1 the atoms that have moved or rebonded reach nearly or right across the cell, so that form may need its own periodic images. "], "conventions": "Edges, levels and orbitals count from each functional's own valence edge of amorphous HfO₂, where that layer comes nearest to the bare defect. A built-in field makes that edge vary with depth, which moves any energy that changes the charge. A binding energy is what it takes to remove the passivant, and a reaction energy is negative where passivation gives energy off. A solid element has its r²SCAN structure, a dense k-mesh, and no spin unless it's Cr, Mn, Fe, Co or Ni. A hybrid's energy for a metal is a doubtful zero, as the program often warned there of an unstable state, and its search lowered Co and Ni by 0.1 to 0.3 eV an atom. An energy at an edge or at mid-gap has the Fermi level there in amorphous HfO₂, and each defect in its lowest held charge. Atoms keep their numbers in the clean stack, added ones follow those, and z runs across the layers. Each near atom is at its periodic image nearest the defect, so a bond may cross the cell's edge. An IAO charge is an atom's charge in our DFT code's intrinsic atomic orbitals.", "band_edges_eV": {"HSE06": {"amorphous HfO₂": {"valence": 0.0, "conduction": 5.55}, "amorphous SiO₂": {"valence": -0.79, "conduction": 6.68}}, "HISS": {"amorphous HfO₂": {"valence": 0.0, "conduction": 6.36}, "amorphous SiO₂": {"valence": -0.89, "conduction": 7.65}}, "TASK": {"amorphous HfO₂": {"valence": 0.0, "conduction": 5.32}, "amorphous SiO₂": {"valence": -0.8, "conduction": 7.69}}, "r²SCAN": {"amorphous HfO₂": {"valence": 0.0, "conduction": 4.44}, "amorphous SiO₂": {"valence": -0.71, "conduction": 5.66}}}, "effect on the gap of amorphous HfO₂": {"bare, it has a deep level in the gap; with the passivant, it has a deep level in the gap": ["HSE06", "HISS", "TASK", "r²SCAN"]}, "lowest_held_charges_as_the_Fermi_level_rises_through_that_gap": {"bare": {"HSE06": ["+2", "+1", "0"], "HISS": ["+2", "+1", "0"], "TASK": ["+2", "+1", "0"], "r²SCAN": ["+2", "+1", "0"]}, "passivated": {"HSE06": ["+2", "0", "−1", "−2"], "HISS": ["+2", "0", "−1", "−2"], "TASK": ["+2", "0", "−1", "−2"], "r²SCAN": ["+2", "0", "−1"]}}, "charge_transition_levels_eV": {"bare": {"+2/+1": {"HSE06": 4.07, "HISS": 4.66, "TASK": 3.67, "r²SCAN": 3.29}, "+1/0": {"HSE06": 4.37, "HISS": 5.06, "TASK": 3.73, "r²SCAN": 3.61}}, "passivated": {"+2/+1, which are never the lowest together in HSE06": {"HSE06": 1.68, "HISS": 2.3, "TASK": 0.68, "r²SCAN": 0.66}, "+2/0": {"HSE06": 1.29, "HISS": 1.77, "TASK": 0.49, "r²SCAN": 0.49}, "+1/0, which are never the lowest together in HSE06": {"HSE06": 0.9, "HISS": 1.25, "TASK": 0.29, "r²SCAN": 0.31}, "0/−1": {"HSE06": 4.92, "HISS": 5.62, "TASK": 4.4, "r²SCAN": 4.09}, "−1/−2": {"HSE06": 5.34, "HISS": 6.08, "TASK": 5.27, "r²SCAN": 4.56}}}, "agreement_of_the_functionals": {"all_give_the_reaction_with_the_elements_one_sign": true}, "bare_at_mid-gap_in_HSE06": [{"charge": "+2", "net_spin_moment_mu_B": 0, "atoms": [{"atom": "Hf3", "bonds_angstrom": {"O78": 1.948, "O79": 2.04, "O120": 2.052, "O109": 2.082, "O114": 2.196, "O97": 2.702}, "iao_charge": 1.53, "iao_charge_in_the_clean_stack": 1.56}, {"atom": "Hf24", "bonds_angstrom": {"O72": 1.903, "O195": 2.002, "O222": 2.009, "O162": 2.097, "O191": 2.144}, "iao_charge": 1.62, "iao_charge_in_the_clean_stack": 1.61}, {"atom": "Hf6", "bonds_angstrom": {"O107": 2.008, "O171": 2.011, "O119": 2.055, "O98": 2.121, "O79": 2.158, "O191": 2.319}, "iao_charge": 1.58, "iao_charge_in_the_clean_stack": 1.6}, {"atom": "Hf1", "bonds_angstrom": {"O210": 1.917, "O224": 2.027, "O215": 2.038, "O47": 2.053, "O161": 2.28, "O77": 2.319}, "iao_charge": 1.57, "iao_charge_in_the_clean_stack": 1.58}, {"atom": "O43", "bonds_angstrom": {"Hf19": 2.079, "Hf14": 2.103, "Hf35": 2.147}, "bond_angles_degrees": [92.4, 96.5, 151.7], "iao_charge": -0.79, "iao_charge_in_the_clean_stack": -0.81}, {"atom": "O79", "bonds_angstrom": {"Hf3": 2.04, "Hf35": 2.135, "Hf6": 2.158}, "bond_angles_degrees": [95.1, 115.8, 124.6], "iao_charge": -0.77, "iao_charge_in_the_clean_stack": -0.74}, {"atom": "O77", "bonds_angstrom": {"Hf23": 1.974, "Hf33": 2.078, "Hf1": 2.319}, "bond_angles_degrees": [87.4, 95.1, 168.2], "iao_charge": -0.75, "iao_charge_in_the_clean_stack": -0.76}, {"atom": "Hf10", "bonds_angstrom": {"O215": 1.926, "O179": 1.93, "O177": 1.974, "O91": 2.003, "O220": 2.45}, "iao_charge": 1.57, "iao_charge_in_the_clean_stack": 1.6}], "distances_across_the_defect_angstrom": {"Hf3–Hf6": 3.72, "Hf24–Hf6": 3.85, "Hf3–Hf24": 4.4}, "new_bonds_angstrom": {"Hf1–O77": 2.32, "Hf1–O161": 2.28, "Hf3–O97": 2.7, "Hf6–O79": 2.16, "Hf22–O216": 2.67, "Hf23–O58": 2.49}, "broken_bonds_angstrom": {"Hf1–O43": 3.25, "Hf1–O79": 3.95, "Hf6–O77": 3.47, "Hf10–O195": 3.07, "Hf31–O89": 2.85}, "largest_move_of_a_host_atom_angstrom": {"within 5 Å": 0.94, "beyond": 1.08}, "localised_orbitals": [{"eV": 5.14, "spin": "both", "filling": 0.0, "share_on_the_near_atoms": 0.52, "largest_shares": {"Hf3": 0.19, "Hf2": 0.05, "Hf6": 0.04, "Hf24": 0.04}}], "included_correction_for_periodic_images_eV": 0.08}], "passivated_in_HSE06": [{"charge": "+2", "net_spin_moment_mu_B": 0, "atoms": [{"atom": "La226", "bonds_angstrom": {"O79": 2.201, "O114": 2.318, "O109": 2.443, "O210": 2.465, "O222": 2.558, "O120": 2.776, "O78": 2.827, "O162": 3.048, "O107": 3.053}, "iao_charge": 1.1}, {"atom": "La227", "bonds_angstrom": {"O222": 2.305, "O72": 2.408, "O191": 2.416, "O162": 2.473, "O195": 2.565, "O161": 3.007}, "iao_charge": 1.36}, {"atom": "Hf6", "bonds_angstrom": {"O107": 2.021, "O119": 2.08, "O79": 2.092, "O98": 2.105, "O191": 2.249, "O77": 2.252, "O171": 2.255}, "iao_charge": 1.54, "iao_charge_in_the_clean_stack": 1.6}, {"atom": "Hf1", "bonds_angstrom": {"O210": 1.933, "O224": 1.959, "O47": 2.067, "O215": 2.142, "O43": 2.169}, "iao_charge": 1.62, "iao_charge_in_the_clean_stack": 1.58}, {"atom": "O79", "bonds_angstrom": {"Hf35": 2.051, "Hf6": 2.092, "La226": 2.201}, "bond_angles_degrees": [108.1, 109.9, 112.3], "iao_charge": -0.69, "iao_charge_in_the_clean_stack": -0.74}, {"atom": "Hf10", "bonds_angstrom": {"O177": 2.022, "O215": 2.097, "O91": 2.104, "O72": 2.124, "O195": 2.134, "O179": 2.193}, "iao_charge": 1.61, "iao_charge_in_the_clean_stack": 1.6}, {"atom": "O220", "bonds_angstrom": {"Hf17": 1.996, "Hf25": 2.084, "Hf8": 2.119}, "bond_angles_degrees": [101.3, 116.5, 124.8], "iao_charge": -0.76, "iao_charge_in_the_clean_stack": -0.79}, {"atom": "Hf35", "bonds_angstrom": {"O171": 1.967, "O108": 2.016, "O79": 2.051, "O224": 2.083, "O120": 2.202, "O160": 2.23}, "iao_charge": 1.54, "iao_charge_in_the_clean_stack": 1.5}], "new_bonds_angstrom": {"Hf6–O79": 2.09, "Hf10–O72": 2.12, "Hf14–O171": 2.43, "Hf22–O216": 2.46, "Hf35–O120": 2.2, "Hf36–O179": 2.14, "O72–La227": 2.41, "O78–O97": 1.45, "O78–La226": 2.83, "O79–La226": 2.2, "O107–La226": 3.05, "O109–La226": 2.44, "O114–La226": 2.32, "O120–La226": 2.78, "O161–La227": 3.01, "O162–La226": 3.05, "O162–La227": 2.47, "O191–La227": 2.42, "O195–La227": 2.56, "O210–La226": 2.47, "O222–La226": 2.56, "O222–La227": 2.3}, "broken_bonds_angstrom": {"Hf1–O79": 3.08, "Hf10–O220": 3.1, "Hf35–O43": 3.11}, "largest_move_of_a_host_atom_angstrom": {"within 5 Å": 1.81, "beyond": 0.35}, "localised_orbitals": [{"eV": 5.51, "spin": "both", "filling": 0.0, "share_on_the_near_atoms": 0.47, "largest_shares": {"La227": 0.12, "La226": 0.07, "Hf6": 0.05, "O191": 0.04}}], "included_correction_for_periodic_images_eV": 0.13}, {"charge": "+1", "net_spin_moment_mu_B": 1, "atoms": [{"atom": "La226", "bonds_angstrom": {"O79": 2.215, "O114": 2.341, "O109": 2.433, "O78": 2.495, "O210": 2.521, "O222": 2.65, "O120": 2.663}, "iao_charge": 1.08}, {"atom": "La227", "bonds_angstrom": {"O222": 2.287, "O191": 2.391, "O72": 2.419, "O162": 2.434, "O195": 2.537, "O161": 3.054}, "iao_charge": 1.34}, {"atom": "Hf6", "bonds_angstrom": {"O107": 2.023, "O79": 2.077, "O119": 2.093, "O98": 2.114, "O171": 2.219, "O77": 2.257, "O191": 2.26}, "iao_charge": 1.54, "iao_charge_in_the_clean_stack": 1.6}, {"atom": "O78", "bonds_angstrom": {"Hf25": 2.106, "Hf17": 2.37, "La226": 2.495}, "bond_angles_degrees": [94.5, 96.7, 165.9], "iao_charge": -0.61, "iao_charge_in_the_clean_stack": -0.78}, {"atom": "O97", "bonds_angstrom": {"Hf2": 2.145, "Hf30": 2.195, "Hf29": 2.198}, "bond_angles_degrees": [96.9, 98.6, 137.7], "iao_charge": -0.61, "iao_charge_in_the_clean_stack": -0.75}, {"atom": "Hf1", "bonds_angstrom": {"O210": 1.93, "O224": 1.963, "O47": 2.068, "O215": 2.145, "O43": 2.167}, "iao_charge": 1.61, "iao_charge_in_the_clean_stack": 1.58}, {"atom": "O79", "bonds_angstrom": {"Hf35": 2.056, "Hf6": 2.077, "La226": 2.215}, "bond_angles_degrees": [107.1, 108.7, 115.2], "iao_charge": -0.69, "iao_charge_in_the_clean_stack": -0.74}, {"atom": "Hf10", "bonds_angstrom": {"O177": 2.02, "O215": 2.101, "O91": 2.11, "O72": 2.129, "O195": 2.136, "O179": 2.201}, "iao_charge": 1.61, "iao_charge_in_the_clean_stack": 1.6}], "new_bonds_angstrom": {"Hf6–O79": 2.08, "Hf10–O72": 2.13, "Hf14–O171": 2.52, "Hf35–O120": 2.25, "Hf36–O179": 2.14, "O72–La227": 2.42, "O78–La226": 2.49, "O79–La226": 2.22, "O109–La226": 2.43, "O114–La226": 2.34, "O120–La226": 2.66, "O161–La227": 3.05, "O162–La227": 2.43, "O191–La227": 2.39, "O195–La227": 2.54, "O210–La226": 2.52, "O222–La226": 2.65, "O222–La227": 2.29}, "broken_bonds_angstrom": {"Hf1–O79": 3.1, "Hf10–O220": 2.99, "Hf35–O43": 3.12}, "largest_move_of_a_host_atom_angstrom": {"within 5 Å": 1.75, "beyond": 0.4}, "hirshfeld_spins": {"O78": 0.47, "O97": 0.43}, "hyperfine_couplings_MHz": [{"atom": "O97", "isotope": "O-17", "isotropic": -91.5, "principal_values": [-242.3, -16.4, -15.8]}, {"atom": "O78", "isotope": "O-17", "isotropic": -80.1, "principal_values": [-238.6, -1.0, -0.7]}, {"atom": "O105", "isotope": "O-17", "isotropic": -7.9, "principal_values": [-19.9, -2.1, -1.9]}, {"atom": "La226", "isotope": "La-139", "isotropic": -17.3, "principal_values": [-18.3, -17.6, -15.8]}], "localised_orbitals": [{"eV": 2.31, "spin": "down", "filling": 0.0, "share_on_the_near_atoms": 0.44, "largest_shares": {"O78": 0.41, "O97": 0.38}}, {"eV": 5.56, "spin": "up", "filling": 0.0, "share_on_the_near_atoms": 0.42, "largest_shares": {"La227": 0.09, "Hf6": 0.06, "La226": 0.05, "Hf10": 0.05}}, {"eV": 5.62, "spin": "down", "filling": 0.0, "share_on_the_near_atoms": 0.38, "largest_shares": {"Hf6": 0.09, "La227": 0.08, "Hf34": 0.06, "La226": 0.04}}], "included_correction_for_periodic_images_eV": 0.07}, {"charge": "0", "net_spin_moment_mu_B": 0, "atoms": [{"atom": "La226", "bonds_angstrom": {"O79": 2.252, "O78": 2.304, "O114": 2.409, "O109": 2.435, "O120": 2.461, "O210": 2.547}, "iao_charge": 1.08}, {"atom": "La227", "bonds_angstrom": {"O222": 2.285, "O191": 2.38, "O195": 2.387, "O162": 2.435, "O72": 2.659, "O161": 2.914}, "iao_charge": 1.34}, {"atom": "Hf6", "bonds_angstrom": {"O107": 2.023, "O79": 2.032, "O119": 2.084, "O98": 2.128, "O171": 2.159, "O191": 2.366, "O77": 2.398}, "iao_charge": 1.56, "iao_charge_in_the_clean_stack": 1.6}, {"atom": "Hf1", "bonds_angstrom": {"O210": 1.922, "O215": 1.968, "O224": 1.989, "O47": 2.052, "O179": 2.314}, "iao_charge": 1.56, "iao_charge_in_the_clean_stack": 1.58}, {"atom": "O43", "bonds_angstrom": {"Hf19": 2.031, "Hf14": 2.131, "Hf35": 2.243}, "bond_angles_degrees": [89.3, 97.2, 157.2], "iao_charge": -0.79, "iao_charge_in_the_clean_stack": -0.81}, {"atom": "O79", "bonds_angstrom": {"Hf35": 2.017, "Hf6": 2.032, "La226": 2.252}, "bond_angles_degrees": [107.2, 114.7, 119.7], "iao_charge": -0.67, "iao_charge_in_the_clean_stack": -0.74}, {"atom": "Hf10", "bonds_angstrom": {"O177": 2.005, "O91": 2.014, "O72": 2.045, "O215": 2.056, "O195": 2.165, "O220": 2.474}, "iao_charge": 1.58, "iao_charge_in_the_clean_stack": 1.6}, {"atom": "O179", "bonds_angstrom": {"Si126": 1.622, "Hf36": 2.213, "Hf1": 2.314}, "bond_angles_degrees": [94.6, 121.3, 141.2], "iao_charge": -0.88, "iao_charge_in_the_clean_stack": -0.81}], "new_bonds_angstrom": {"Hf1–O179": 2.31, "Hf6–O79": 2.03, "Hf10–O72": 2.05, "Hf36–O179": 2.21, "O72–La227": 2.66, "O78–La226": 2.3, "O79–La226": 2.25, "O109–La226": 2.43, "O114–La226": 2.41, "O120–La226": 2.46, "O161–La227": 2.91, "O162–La227": 2.44, "O191–La227": 2.38, "O195–La227": 2.39, "O210–La226": 2.55, "O222–La227": 2.29}, "broken_bonds_angstrom": {"Hf1–O43": 2.96, "Hf1–O79": 3.51, "Hf10–O179": 2.85}, "largest_move_of_a_host_atom_angstrom": {"within 5 Å": 2.01, "beyond": 0.28}, "included_correction_for_periodic_images_eV": -0.05, "near_atoms_angstrom": {"O222": [0.53, 1.73, 0.75], "La226": [-1.47, 0.52, -1.37], "La227": [1.4, -0.04, 1.9], "O79": [-1.26, -1.71, -1.18], "O191": [0.57, -2.13, 1.1], "O162": [-0.99, 0.17, 2.31], "O195": [2.67, 0.57, -0.03], "O107": [1.38, -2.2], "Hf6": [0.59, -2.55, -1.23], "O114": [-2.11, 1.98, 0.44], "O109": [0.27, 1.99, -2.21], "Hf20": [1.79, 2.29, -0.86], "O210": [-2.97, -0.51, 0.42], "O77": [2.85, -2.28, -0.47], "O120": [-0.73, -0.13, -3.62], "Hf36": [-3.15, 0.81, 1.94], "O78": [-3.52, 1.38, -1.98], "O98": [-0.13, -4.36, -0.37], "Hf35": [-2.43, -2.78, -2.43], "O171": [-0.55, -3.3, -2.9], "O64": [-2.02, 3.61, -1.93], "O91": [3.45, 3.06, 0.25], "O161": [3.77, -1.73, 2.08], "O72": [3.86, 0.79, 2.47], "Hf25": [-3.58, 2.91, -0.69], "O58": [1.82, -2.93, 3.3], "Hf1": [-4.53, -1.56, 0.06], "Hf10": [4.54, 1.42, 0.64], "O43": [-2.81, -3.9, -0.52], "O119": [1.74, -4.02, -2.16], "O215": [4.98, -0.34, -0.34], "O97": [-2.01, 2.05, -4.22], "O177": [-4.58, 2.04, 1.0], "O224": [-4.33, -2.02, -1.87], "O179": [-4.92, -0.51, 2.08], "Si126": [4.64, -0.62, 2.83], "Hf14": [-1.6, -5.49, -1.24], "O220": [5.35, 2.51, -1.43], "O47": [-5.26, -3.35, 0.74], "Hf19": [-3.87, -4.97, 0.84]}}, {"charge": "−1", "net_spin_moment_mu_B": 1, "atoms": [{"atom": "La226", "bonds_angstrom": {"O79": 2.248, "O114": 2.376, "O78": 2.43, "O109": 2.474, "O120": 2.552, "O210": 2.65, "O222": 2.775}, "iao_charge": 0.99}, {"atom": "La227", "bonds_angstrom": {"O222": 2.315, "O191": 2.338, "O162": 2.444, "O195": 2.461, "O72": 2.531, "O161": 3.089}, "iao_charge": 1.08}, {"atom": "Hf6", "bonds_angstrom": {"O107": 2.072, "O79": 2.088, "O98": 2.144, "O119": 2.202, "O171": 2.204, "O77": 2.308, "O191": 2.314}, "iao_charge": 1.44, "iao_charge_in_the_clean_stack": 1.6}, {"atom": "Hf1", "bonds_angstrom": {"O210": 1.931, "O224": 1.954, "O47": 2.054, "O215": 2.091, "O43": 2.259}, "iao_charge": 1.59, "iao_charge_in_the_clean_stack": 1.58}, {"atom": "O79", "bonds_angstrom": {"Hf35": 1.999, "Hf6": 2.088, "La226": 2.248}, "bond_angles_degrees": [107.3, 108.0, 120.7], "iao_charge": -0.68, "iao_charge_in_the_clean_stack": -0.74}], "new_bonds_angstrom": {"Hf6–O79": 2.09, "Hf10–O72": 2.1, "Hf36–O179": 2.15, "O72–La227": 2.53, "O78–La226": 2.43, "O79–La226": 2.25, "O109–La226": 2.47, "O114–La226": 2.38, "O120–La226": 2.55, "O161–La227": 3.09, "O162–La227": 2.44, "O191–La227": 2.34, "O195–La227": 2.46, "O210–La226": 2.65, "O222–La226": 2.78, "O222–La227": 2.32}, "broken_bonds_angstrom": {"Hf1–O79": 3.06}, "largest_move_of_a_host_atom_angstrom": {"within 5 Å": 1.65, "beyond": 0.37}, "hirshfeld_spins": {"Hf6": 0.28, "La227": 0.27, "La226": 0.18}, "hyperfine_couplings_MHz": [{"atom": "La227", "isotope": "La-139", "isotropic": 377.8, "principal_values": [366.6, 374.1, 392.7]}, {"atom": "La226", "isotope": "La-139", "isotropic": 219.7, "principal_values": [193.3, 200.4, 265.4]}, {"atom": "Hf6", "isotope": "Hf-177", "isotropic": 96.6, "principal_values": [85.0, 86.9, 118.0]}, {"atom": "O107", "isotope": "O-17", "isotropic": -12.4, "principal_values": [-23.6, -6.9, -6.6]}], "localised_orbitals": [{"eV": 3.97, "spin": "up", "filling": 1.0, "share_on_the_near_atoms": 0.91, "largest_shares": {"Hf6": 0.23, "La227": 0.2, "La226": 0.14, "O107": 0.08}}, {"eV": 5.86, "spin": "down", "filling": 0.0, "share_on_the_near_atoms": 0.6, "largest_shares": {"La227": 0.15, "Hf6": 0.12, "La226": 0.08, "O107": 0.04}}], "included_correction_for_periodic_images_eV": -0.09}, {"charge": "−2", "net_spin_moment_mu_B": 0, "atoms": [{"atom": "La226", "bonds_angstrom": {"O79": 2.232, "O78": 2.367, "O120": 2.452, "O114": 2.456, "O109": 2.477, "O210": 2.493}, "iao_charge": 0.86}, {"atom": "La227", "bonds_angstrom": {"O222": 2.287, "O191": 2.347, "O195": 2.371, "O162": 2.472, "O161": 3.031, "O72": 3.036}}, {"atom": "Hf6", "bonds_angstrom": {"O79": 2.022, "O107": 2.061, "O119": 2.135, "O98": 2.156, "O171": 2.243, "O77": 2.309, "O191": 2.32}, "iao_charge": 1.49, "iao_charge_in_the_clean_stack": 1.6}, {"atom": "Hf1", "bonds_angstrom": {"O210": 1.927, "O215": 1.945, "O224": 2.01, "O47": 2.075, "O179": 2.255}, "iao_charge": 1.54, "iao_charge_in_the_clean_stack": 1.58}, {"atom": "O43", "bonds_angstrom": {"Hf19": 2.027, "Hf14": 2.137, "Hf35": 2.272}, "bond_angles_degrees": [89.3, 97.3, 156.7], "iao_charge": -0.8, "iao_charge_in_the_clean_stack": -0.81}, {"atom": "O79", "bonds_angstrom": {"Hf35": 1.993, "Hf6": 2.022, "La226": 2.232}, "bond_angles_degrees": [109.7, 115.2, 116.4], "iao_charge": -0.65, "iao_charge_in_the_clean_stack": -0.74}, {"atom": "Hf10", "bonds_angstrom": {"O91": 2.021, "O72": 2.024, "O195": 2.05, "O177": 2.052, "O215": 2.11, "O220": 2.356}, "iao_charge": 1.56, "iao_charge_in_the_clean_stack": 1.6}, {"atom": "O179", "bonds_angstrom": {"Si126": 1.629, "Hf36": 2.226, "Hf1": 2.255}, "bond_angles_degrees": [95.2, 119.4, 135.0], "iao_charge": -0.89, "iao_charge_in_the_clean_stack": -0.81}], "new_bonds_angstrom": {"Hf1–O179": 2.25, "Hf6–O79": 2.02, "Hf10–O72": 2.02, "Hf36–O179": 2.23, "O72–La227": 3.04, "O78–La226": 2.37, "O79–La226": 2.23, "O109–La226": 2.48, "O114–La226": 2.46, "O120–La226": 2.45, "O161–La227": 3.03, "O162–La227": 2.47, "O191–La227": 2.35, "O195–La227": 2.37, "O210–La226": 2.49, "O222–La227": 2.29}, "broken_bonds_angstrom": {"Hf1–O43": 2.95, "Hf1–O79": 3.5, "Hf10–O179": 3.15}, "largest_move_of_a_host_atom_angstrom": {"within 5 Å": 2.22, "beyond": 0.35}, "localised_orbitals": [{"eV": 4.6, "spin": "both", "filling": 1.0, "share_on_the_near_atoms": 0.89, "largest_shares": {"Hf20": 0.2, "La227": 0.17, "La226": 0.14, "O195": 0.07}}], "included_correction_for_periodic_images_eV": -0.09}], "higher_forms_with_the_passivant": {"charge +2": {"r²SCAN": [{"eV_higher": 0.18, "net_spin_moment_mu_B": 0, "new_bonds_angstrom": {"Hf1–O179": 2.46, "Hf6–O79": 2.05, "Hf10–O72": 2.05, "Hf22–O216": 2.35, "Hf36–O179": 2.2, "O72–La227": 2.57, "O78–O97": 1.49, "O78–La226": 2.72, "O79–La226": 2.21, "O107–La226": 2.96, "O109–La226": 2.43, "O114–La226": 2.35, "O120–La226": 2.55, "O161–La227": 2.96, "O162–La227": 2.46, "O191–La227": 2.42, "O195–La227": 2.45, "O197–La227": 3.15, "O210–La226": 2.49, "O222–La226": 2.68, "O222–La227": 2.34}, "broken_bonds_angstrom": {"Hf1–O43": 2.87, "Hf1–O79": 3.48, "Hf10–O220": 3.04}}]}, "charge 0": {"r²SCAN": [{"eV_higher": 0.1, "net_spin_moment_mu_B": 0, "new_bonds_angstrom": {"Hf6–O79": 2.07, "Hf10–O72": 2.12, "Hf35–O120": 2.34, "Hf36–O179": 2.14, "O72–La227": 2.45, "O78–La226": 2.36, "O79–La226": 2.24, "O109–La226": 2.46, "O114–La226": 2.36, "O120–La226": 2.61, "O161–La227": 3.0, "O162–La227": 2.43, "O191–La227": 2.39, "O195–La227": 2.52, "O210–La226": 2.58, "O222–La226": 2.75, "O222–La227": 2.29}, "broken_bonds_angstrom": {"Hf1–O79": 3.12, "Hf35–O43": 3.13}}]}}, "charges_tried_and_not_held_with_the_passivant": {"r²SCAN": {"−3": "an electron lay in the stack's own empty states, wholly or in part", "−4": "an electron lay in the stack's own empty states, wholly or in part"}}, "run_times": ["r²SCAN relaxation in our DFT code, 16 runs (224 to 225 atoms): 95 to 546 s each on 16 vCPUs (AMD EPYC, Intel Xeon).", "search of the defect's forms with the learned potential PET-MAD, 4 runs (224 atoms): 235 to 476 s each on 16 vCPUs (AMD EPYC).", "r²SCAN single point with a search for lower states in our DFT code, 4 runs (224 to 225 atoms): 203 to 533 s each on 16 vCPUs (AMD EPYC).", "r²SCAN rough single points on the proposed forms in our DFT code, 5 runs (224 atoms): 84 to 189 s each on 16 vCPUs (AMD EPYC, AMD EPYC 9755, Intel Xeon).", "relaxations with a learned potential, and not DFT, 15 runs (224 atoms): 7 to 20 s each on one shared H100.", "HSE06 relaxation in our DFT code (225 atoms): 633 s on 16 vCPUs (AMD EPYC).", "HSE06 single point with a search for lower states in our DFT code, 4 runs (224 to 225 atoms): 45 to 57 s each on one H200.", "HSE06 relaxation in our DFT code, 5 runs (224 atoms): 17 to 53 s each on one H200.", "HISS single point with a search for lower states in our DFT code, 4 runs (224 to 225 atoms): 59 to 75 s each on one H200.", "TASK single point with a search for lower states in our DFT code, 4 runs (224 to 225 atoms): 191 to 568 s each on 16 vCPUs (AMD EPYC).", "r²SCAN relaxation in our DFT code, 36 runs (224 to 225 atoms): 14 to 41 s each on one H100.", "r²SCAN single point with a search for lower states in our DFT code, 5 runs (224 atoms): 15 to 46 s each on one H100.", "HSE06 relaxation in our DFT code, 8 runs (224 atoms): 22 to 64 s each on one H100.", "HSE06 single point with a search for lower states in our DFT code, 5 runs (224 atoms): 46 to 75 s each on one H100.", "HISS single point with a search for lower states in our DFT code, 5 runs (224 atoms): 62 to 138 s each on one H100.", "TASK single point with a search for lower states in our DFT code, 5 runs (224 atoms): 15 to 37 s each on one H100."]}